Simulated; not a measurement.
{"formula": "Na2MgB4N4H20", "space_group": "I4_1/a", "property": "point defect", "of": {"defect": "H vacancy", "site_is_one_of": [["H", "16f", -0.0115, 0.4081, 0.2992], ["H", "16f", 0.0675, 0.0831, 0.4646], ["H", "16f", 0.0653, 0.0417, 0.8122], ["H", "16f", 0.1126, 0.0684, 0.158], ["H", "16f", 0.1612, 0.0302, 0.5667]]}, "method": {"name": "r²SCAN supercell at one k-point, searched from several starting structures in PBEsol, corrected for its size, and set against HSE06's band edges", "program": "VASP 6.6.1, with our DFT code for the band edges and the permittivity, and pydefect 0.10.1 for the correction"}, "notes": ["The remaining notes are on the crystal's structure and ground state.", "The gap in r²SCAN is typically 20 to 30% too narrow, by our tests."], "caution": "Some of these results are doubtful; see the notes after them.", "values": {"stable_charges": null, "transition_levels": null, "formation_energy_with_fermi_level_at_valence_band_top_eV": null, "formation_energy_with_fermi_level_in_mid_gap_eV": null}, "structure": {"origin_choice": 2, "cell": {"a": 9.368, "c": 12.299}, "sites": [["Na", "8c", 0, 0, 0], ["Mg", "4b", 0, 0.25, 0.625], ["B", "16f", 0.0444, 0.0049, 0.2288], ["N", "16f", 0.1302, 0.3769, 0.7221], ["H", "16f", -0.0115, 0.4081, 0.2992], ["H", "16f", 0.0675, 0.0831, 0.4646], ["H", "16f", 0.0653, 0.0417, 0.8122], ["H", "16f", 0.1126, 0.0684, 0.158], ["H", "16f", 0.1612, 0.0302, 0.5667]], "relaxed_in": "r²SCAN", "starting_structure": "a measured one from the Crystallography Open Database"}, "ground_state": {"method": "r²SCAN", "program": "our DFT code", "energy_above_hull_meV_per_atom": 37, "magnetic_order": "none"}, "notes_on_the_results": {"notes": ["By its imaginary polar vibration the perfect crystal would distort at 0 K, and these numbers are for the undistorted form.", "Charges from +3 to −1 were calculated, in a supercell of 124 atoms whose images lie 9.4 Å apart. There, at one mean-value k-point, away from Γ, VASP relaxed twelve defect structures with PBEsol, and then, with r²SCAN, the best at each charge that the defect held. A relaxation stops, often at its first step in the second functional, once it is predicted to gain under 4 meV more in the first or 8 meV in the second, and that gain is counted. One that runs out of steps may have up to 50 meV left. The size correction (after Kumagai and Oba) uses a static permittivity taken as 6 to 62 by axis. In our DFT code's perturbation theory with r²SCAN a polar vibration is imaginary, at 47i cm⁻¹, so the crystal has no static permittivity of its own, and that vibration is taken as real and very soft. Of the five sites that H has, only three were calculated.", "The band edges are HSE06's, by our DFT code, 6.5 eV apart. Aligned by the mean electrostatic potential, HSE06's valence-band top lies 0.61 eV below r²SCAN's, and its conduction-band bottom 0.31 eV above r²SCAN's, whose gap is 5.59 eV with the supercell's settings. Unless it is said below, a deep level stays put while those edges move, so its depth changes by that edge's shift.", "The defect's levels aren't settled, since at a charge of +3, +2, +1 and 0 the whole cell rearranged.", "The study goes on without counting those runs of the defect, so none of the numbers below is settled. That leaves no calculated state at a charge of +3 and +2, though one there may be stable. It may lie far lower, so any formation energy below may be far too high, and any charge beyond those that were calculated is a guess. Started from the distortion around one of the defect's states, the perfect supercell falls by 0.30 eV in PBEsol, and each state's energy may hold a gain of that kind. As the Fermi level rises through the gap, the defect's charge goes from +1 to 0, then −1. (+1/0) lies 4.26 eV above the valence-band top and 2.26 eV below the conduction-band bottom. (0/−1) lies 4.61 eV above the valence-band top and 1.92 eV below the conduction-band bottom.", "At a charge of +1, one H atom nearby moves 1.8 Å, into the empty site (so that the vacancy is then on that atom's site), and then has 1 B at 1.19 Å. At a charge of 0, with one unpaired electron and 76% of the atoms' spin on one B, its nearest B (at first 1.23 Å away) moves about 0.1 Å inwards. At a charge of −1, one Na atom nearby moves 1.1 Å towards the site, and then has 7 H at 2.35 to 2.69 Å and 1 B at 2.66 Å, while one other Na atom moves 0.6 Å towards the site.", "Formation energy, not settled: 0.80 eV with the Fermi level in mid-gap (−2.47 eV at the valence-band top and −0.12 eV at the conduction-band bottom), with a chemical potential, counted from the element at 0 K, of 0.00 eV for H. By these energies the crystal can't form from H₂ and N₂ at 1000 K and 1 bar (−0.71 eV for H and −1.03 eV for N), so, of the growths that its competing phases allow, the one that needs the least of those gases is taken, whether or not it is the best. Where the energy is below zero, the defect would form until it had moved the Fermi level. These energies put the crystal 37 meV per atom above its competing phases of other formulas, so it is taken as level with them, which narrows the chemical potentials' range or fixes them.", "At a charge of 0 the defect can capture a hole from the valence-band top, which frees 4.26 eV. Its luminescence isn't settled, since its levels aren't, so these numbers are only for information. The atoms then rearrange, by 11.0 amu^½ Å in mass-weighted distance, and give 2.71 eV to phonons, so the emission peaks at 1.55 eV. Of that relaxation, 0.81 eV is the correction for the cell's size, mostly for the ions' polarisation beyond it. The motion and its forces are only those within the cell. An atom moves by 1.5 Å or more, so that distance is too long if a like site lies nearer. By the forces that set off that motion, the phonons' mean energy is 71 meV, and so the Huang–Rhys factor is 38. That makes the band 1.04 eV wide at half its height in the cold, and 1.10 eV at 300 K. The two states' parabolas cross 0.22 eV up, which is the classical barrier to capture without light. Any error in HSE06's gap passes into these energies.", "At a charge of +3, +2, +1, 0 and −1 at least one starting structure didn't settle, or rearranged the whole cell, and is left out. It didn't settle on every site, so a lower one may have been missed.", "These further numbers aren't settled. States at a charge of +3, +2, +1 and 0 aren't counted, since the whole cell rearranged. If they are counted, then by r²SCAN's own states, at +3, +2, +1, 0 and −1, (+3/+1) lies 3.03 eV above the valence-band top, (+1/0) lies 2.35 eV below the conduction-band bottom, (0/−1) lies 1.65 eV below the conduction-band bottom and the uncounted state at a charge of +2 misses being stable by 1.54 eV. The formation energy in mid-gap is then 0.63 eV, under the conditions of growth that favour the defect most.", "At a charge of +1 the vacancy has moved from the site that is named to a neighbouring one, which may be of another kind. Only the nearest neighbours are listed, so longer bonds may be left out."], "on_the_method": {"known_error": "This sort of defect wasn't checked systematically, but donors' levels deeper than 0.1 eV were 0.4 eV from measured ones on average, and anion vacancies' 0.6 eV; formation energies were 0.5 eV off for Schottky and Frenkel pairs, nearly all in halides, and a like calculation of neutral oxygen vacancies was 0.8 eV off."}}, "run_times": {"this_property": ["Our DFT code, r²SCAN single point (62 atoms, 16 k-points): 14 s on 4 vCPUs (Intel Xeon).", "Our DFT code, HSE06 single point with band energies (62 atoms, 2×2×2 k-mesh, bands at 1 k-point): 69 s on 16 vCPUs (Intel Xeon).", "Our DFT code, r²SCAN single point with band energies (62 atoms, 45 k-points, bands at 4 k-points): 5 s on 16 vCPUs (AMD EPYC).", "Our DFT code, r²SCAN DFPT Γ-point phonons, permittivity and Born charges with their ground state (62 atoms, 16 k-points, further k-points of its own for the field's response): 50 s on 16 vCPUs (AMD EPYC).", "pydefect, finite-size charge corrections, 17 runs: 2 to 5 s each on 4 vCPUs, summing to 63 s.", "Its runs, timed or not, include those on the perfect crystal, and any on an element, but not those behind its hull of competing phases."]}}